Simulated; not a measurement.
{"formula": "BaCuCrS3", "space_group": "P2_1/m", "property": "altermagnetism and spin splitting", "method": {"name": "r²SCAN", "program": "dft", "known_error": "Its classing of a given order agreed with a second analysis for all 137 antiferromagnets in our tests, so it is as sure as the calculated order and structure."}, "notes": ["These values belong to the calculated collinear order, which may well not be the real one, and another order would have others.", "The remaining notes are on the crystal's structure and ground state.", "r²SCAN can choose the wrong magnetic order, or give one to a crystal that really has none."], "caution": "The crystal's structure or ground state is in some doubt; see the notes after the results.", "structure": {"cell": {"a": 7.805, "b": 3.808, "c": 8.749, "beta": 108.74}, "sites": [["Ba", "2e", 0.2183, 0.25, 0.2595], ["Cu", "2e", 0.0811, 0.25, 0.5933], ["Cr", "2e", 0.6715, 0.25, 0.1483], ["S", "2e", 0.1255, 0.25, 0.8657], ["S", "2e", 0.5331, 0.25, 0.8601], ["S", "2e", 0.7617, 0.25, 0.4454]], "relaxed_in": "r²SCAN", "starting_structure": "a calculated one from the Alexandria database"}, "values": {"is_altermagnet": false, "largest_spin_moment_within_a_sphere_μB": 2.79}, "ground_state": {"method": "r²SCAN", "program": "dft", "energy_above_hull_meV_per_atom": 9, "magnetic_order": "antiferromagnetic"}, "notes_on_the_results": {"notes": ["In the calculated order, spins are parallel out to 6.49 Å, and opposed in all of the Cr–Cr pairs at 6.72 Å and in all at 6.89 Å. The real crystal's pattern can be another.", "It isn't an altermagnet, since a translation takes one spin's atoms to the other's, which makes the two spins' bands the same at every k-point. None of the orders that were searched is one.", "The remaining notes are on the crystal's structure and ground state.", "Without a U, the gap in r²SCAN of a compound with moments on an open d shell can be several times too narrow."]}}